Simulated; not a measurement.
{"formula": "FeRh4Zn2Ge", "space_group": "P4/mmm", "property": "plasma frequency and Fermi velocity", "method": {"name": "r²SCAN", "program": "The DFT code and BoltzTraP2 26.3.1", "known_error": "In our tests on 28 metals, its plasma frequencies missed the measured ones by 13% in the median and were mostly too high, most of all in the magnets Fe and FeSn, at 1.7 and 2.6 times the measured."}, "notes": ["BoltzTraP2 interpolated the bands from 189 irreducible k-points. The sums over the Fermi surface are at 300 K, without spin–orbit coupling. The plasma frequency is Drude's, unscreened. All electrons are taken to have one mean free path λ, which isn't calculated. Correlations that make electrons heavier are left out.", "These are the figures of the magnetic order that is given, and can change much with that order.", "The remaining notes are on the crystal's structure and ground state.", "r²SCAN puts the magnetic metals Cr, Fe and Co too low in energy beside many of their compounds, so one that has been made can seem unstable, most of all where that element is among its competing phases.", "r²SCAN can give a metal moments that are too large, or that the real one lacks, and can choose the wrong order."], "structure": {"cell": {"a": 4.222, "c": 5.976}, "sites": [["Fe", "1a", 0, 0, 0], ["Rh", "4i", 0, 0.5, 0.2545], ["Zn", "1b", 0, 0, 0.5], ["Zn", "1c", 0.5, 0.5, 0], ["Ge", "1d", 0.5, 0.5, 0.5]], "relaxed_in": "r²SCAN", "starting_structure": "a calculated one from the Open Quantum Materials Database"}, "values": {"plasma_frequency_eV": 4.21, "rms_fermi_velocity_1e5_m_per_s": 7.27, "resistivity_times_mean_free_path_1e-16_ohm_m2": 21.8, "lowest_plasma_frequency_eV": 4.0, "highest_plasma_frequency_eV": 4.31, "resistivity_times_mean_free_path_along_best_axis_1e-16_ohm_m2": 20.2, "resistivity_times_mean_free_path_along_worst_axis_1e-16_ohm_m2": 25.9, "spin_polarisation_of_current_percent": 39}, "ground_state": {"method": "r²SCAN", "program": "dft", "energy_above_hull_meV_per_atom": 2, "magnetic_order": "ferromagnetic"}, "notes_on_the_results": {"notes": ["The plasma frequency is 4.31 eV in the ab plane and 4.00 along c, with a root mean square of 4.21.", "The resistivity times λ is 20.2 × 10⁻¹⁶ Ω m² in the ab plane and 25.9 along c, with a harmonic mean of 21.8.", "The mean plasma frequency is 3.51 eV for the majority spin and 2.32 eV for the minority spin, which add in squares. In these sums the two spins have 0.08 and 0.09 states per eV and atom, with root-mean-square velocities of 9.09 and 5.38 × 10⁵ m/s. With one relaxation time, the current's spin polarisation is 39%, in favour of the majority spin."]}, "run_times": {"this_property": ["r²SCAN single point with band energies, 3 runs (8 atoms, 1,152 k-points, spin-polarised): from 11 s (bands at 75 k-points) to 21 s (bands at 320 k-points) on 16 vCPUs (AMD EPYC), summing to 45 s.", "BoltzTraP2, band interpolation and Boltzmann transport, 2 runs (8 atoms, 11 bands): 15 s (189 irreducible k-points) and 17 s (75 irreducible k-points) on 4 vCPUs (AMD EPYC).", "Together these used 14 vCPU-minutes."]}}